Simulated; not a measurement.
{"formula": "Sr2YPd4Ge3", "space_group": "P-4m2", "property": "orbital make-up of the electronic states", "method": {"name": "r²SCAN, with Löwdin's projections of the states", "program": "our DFT code", "known_error": "In our tests on 61 crystals, our DFT code and VASP agreed within 0.05 eV on a centre and 1 point on a share nine times in ten, but another choice of orbitals often changes a share by 10 to 60% of itself, and typically moves a centre by 0.1 eV, or by 0.3 for an early metal's d and 0.7 for a metal's p."}, "notes": ["Our DFT code projects the states on free atoms' orbitals, made orthogonal by Löwdin's method, and our own script averages over energy, so counts and shares are approximate.", "A shell's centre is the mean energy of the middle 80% of its filled states, over all its element's atoms, and its marks are the means around their 10% and 90% points. Its count includes its share of the bonds, so a formally empty shell has one too.", "Energies are from the Fermi level, and states are counted down to −12 eV, or −17 for Y 4d, Ge 4s and Ge 4p. A shell may have gaps between its marks, so its centre is a mean and needn't be a level. Weight in a distant band can pull a mark far out, and the centre too.", "Densities of states are of both spins, and are converged to about 5%, except beside narrow peaks and in dips. Those at the Fermi level are averaged over about 0.1 eV, so beside a steep edge they take in its tail.", "The rest of the states lies in shells that aren't named, such as most elements' outer s, or in no orbital, as between the atoms. Most metals' empty p shells aren't projected on, so their neighbours' counts and shares take in part of that weight.", "The empty d shell of Sr is projected on for the shares, and not for the counts.", "The d shells of Sr and Y are wide enough to take in part of the neighbours' states, so their weight in the filled states and at the Fermi level can be too high."], "structure": {"cell": {"a": 4.368, "c": 11.084}, "sites": [["Sr", "2g", 0, 0.5, 0.2715], ["Y", "1a", 0, 0, 0], ["Pd", "1c", 0.5, 0.5, 0.5], ["Pd", "1d", 0, 0, 0.5], ["Pd", "2g", 0, 0.5, 0.842], ["Ge", "1b", 0.5, 0.5, 0], ["Ge", "2g", 0, 0.5, 0.6166]], "relaxed_in": "r²SCAN", "starting_structure": "a calculated one from the Alexandria database"}, "values": {"filled_shells": {"Y 4d": {"electrons_per_atom": 2.1, "centre_eV": -2.46, "lower_mark_eV": -6.1, "upper_mark_eV": -0.3}, "Pd 4d": {"electrons_per_atom": 9.3, "centre_eV": -3.45, "lower_mark_eV": -4.7, "upper_mark_eV": -2.2}, "Ge 4s": {"electrons_per_atom": 1.5, "centre_eV": -8.78, "lower_mark_eV": -9.8, "upper_mark_eV": -3.7}, "Ge 4p": {"electrons_per_atom": 3.2, "centre_eV": -2.81, "lower_mark_eV": -4.9, "upper_mark_eV": -0.5}}, "states_at_the_fermi_level_per_eV_per_atom": 0.44, "mean_states_per_eV_per_atom_in_ranges_from_the_fermi_level": {"−1.5 to 0 eV": 0.48, "−0.3 to 0 eV": 0.45, "0 to 0.3 eV": 0.49, "0 to 1.5 eV": 0.48}, "shares_at_the_fermi_level_percent": {"Ge 4p": 34, "Pd 4d": 22, "Sr 4d": 18, "Y 4d": 12, "Ge 4s": 3, "the rest": 12}, "states_at_the_fermi_level_per_eV_per_atom_of_its_element": {"Sr 4d": 0.39, "Y 4d": 0.53, "Pd 4d": 0.24, "Ge 4s": 0.045, "Ge 4p": 0.5}}, "ground_state": {"method": "r²SCAN", "program": "our DFT code", "energy_above_hull_meV_per_atom": 72, "magnetic_order": "none"}, "notes_on_the_results": {"notes": ["Within 1.5 eV of the Fermi level the density of states, per eV and atom and averaged over about 0.1 eV, is highest (0.71) at −0.60 eV. It stays above half of that from −1.08 to +0.93 eV. Within 1.5 eV of the Fermi level it is lowest (0.31) at +1.10 eV."]}, "run_times": {"this_property": ["Our DFT code, r²SCAN single point with density of states, 2 runs (10 atoms, 256 k-points, 1,350-point k-mesh for the density of states): 39 to 44 s each on 16 vCPUs (AMD EPYC).", "Of these, the runs added for the analysis of the shells (methods run: r²SCAN) used 12 vCPU-minutes.", "Of these, the runs added for the analysis of the Fermi level (methods run: r²SCAN) used 10 vCPU-minutes.", "A calculation may also rest on runs that weren't added for it."]}}